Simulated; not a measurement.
{"formula": "NbNiTe2", "space_group": "P2_1/c", "property": "Bader charges", "method": {"name": "r²SCAN+rVV10, with Bader's analysis of the density", "program": "our DFT code", "known_error": "In our tests on over 100 crystals, our DFT code's and VASP's mean charges of an element differed by 0.01 e in the median, and by about 0.3 e at most, in perchlorates, where our DFT code's match a calculation with all the electrons."}, "notes": ["A Bader charge is not an oxidation state: in a salt it's usually smaller, and in an alloy it also counts how the atoms share the space.", "Our own script averages the atoms' charges, and gives any maximum of the density on a bond between two like atoms of a non-metal or metalloid to those atoms.", "Electrons between the atoms, as in an electride, count as an atom's unless the density has a maximum there.", "The values leave out spin–orbit coupling."], "structure": {"cell": {"a": 8.291, "b": 6.281, "c": 7.927, "beta": 117.95}, "sites": [["Ni", "4e", 0.1184, 0.1431, 0.0584], ["Nb", "4e", 0.0111, 0.51, 0.802], ["Te", "4e", 0.2213, 0.748, 0.625], ["Te", "4e", 0.3163, 0.2478, 0.9061]], "relaxed_in": "r²SCAN+rVV10", "starting_structure": "a calculated one from the Open Quantum Materials Database"}, "values": {"mean_charges_e": {"Ni": -0.26, "Nb": 1.15, "Te": -0.44}, "mean_basin_volumes_Å3": {"Ni": 12.6, "Nb": 14.7, "Te": 31.9}}, "ground_state": {"method": "r²SCAN+rVV10", "program": "our DFT code", "energy_above_hull_meV_per_atom": 0, "magnetic_order": "none"}, "run_times": {"this_property": ["Our DFT code, r²SCAN+rVV10 single point with Bader charges (16 atoms, 240 k-points): 34 s on 16 vCPUs (Intel Xeon)."]}}